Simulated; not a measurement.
{"formula": "CaB2O4", "space_group": "Pccn", "property": "Bader charges", "method": {"name": "r²SCAN, with Bader's analysis of the density", "program": "our DFT code", "known_error": "In our tests on over 100 crystals, our DFT code's and VASP's mean charges of an element differed by 0.01 e in the median, and by about 0.3 e at most, in perchlorates, where our DFT code's match a calculation with all the electrons."}, "notes": ["A Bader charge is not an oxidation state: in a salt it's usually smaller, and in an alloy it also counts how the atoms share the space.", "Our own script averages the atoms' charges, and gives any maximum of the density on a bond between two like atoms of a non-metal or metalloid to those atoms.", "The remaining notes are on the crystal's structure and ground state.", "The gap in r²SCAN is typically 20 to 30% too narrow, by our tests."], "values": {"mean_charges_e": {"Ca": 1.63, "B": 2.42, "O": -1.62}, "mean_basin_volumes_Å3": {"Ca": 11.3, "B": 1.4, "O": 14.3}}, "structure": {"cell": {"a": 8.361, "b": 13.825, "c": 5.008}, "sites": [["Ca", "8e", 0.1159, 0.1435, 0.1219], ["B", "8e", 0.0363, 0.6374, 0.8739], ["B", "8e", 0.2456, 0.5501, 0.1281], ["O", "8e", 0.1006, 0.6093, 0.1126], ["O", "8e", 0.1054, 0.1861, 0.6297], ["O", "8e", 0.1109, 0.6133, 0.6403], ["O", "8e", 0.2416, 0.0091, 0.8779]], "relaxed_in": "r²SCAN", "starting_structure": "a measured one from the Crystallography Open Database"}, "ground_state": {"method": "r²SCAN", "program": "our DFT code", "energy_above_hull_meV_per_atom": 0, "magnetic_order": "none"}, "run_times": {"this_property": ["Our DFT code, r²SCAN single point with Bader charges (56 atoms, 72 k-points): 46 s on 16 vCPUs (AMD EPYC)."]}}